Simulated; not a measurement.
{"formula": "PbF2", "space_group": "Fm-3m", "property": "sound speeds, the Debye temperature, and rough estimates of the thermal conductivity", "method": {"name": "Christoffel's equation for sound, starting from the crystal as relaxed in optB88-vdW", "program": "VASP 6.6.1", "run_in": "optB88-vdW", "by_quantity": ["Debye temperature, longitudinal speed of sound, transverse speed of sound: optB88-vdW, from the elastic constants"], "in_general": "The elastic constants, from strained cells in the ground state's own method, give the speeds and the Debye temperature. Cahill's model gives the conductivity of a glass, and Slack's formula a rough one for the crystal, with no scattering calculated and the anharmonicity guessed from Poisson's ratio. In our test on 51 measured crystals, with r²SCAN's elastic constants, Slack's was typically off by a factor of 2.6, either way. The ground state's own program gives the stresses. Our own scripts fit the elastic constants to them, and apply the published formulas."}, "values": {"longitudinal_sound_speed_of_a_polycrystal_in_km/s": 3.65, "shear_sound_speed_of_a_polycrystal_in_km/s": 1.71, "Debye_mean_of_the_sound_speeds_in_km/s": 1.92, "highest_sound_speed_in_any_direction_in_km/s": 3.72, "lowest_sound_speed_in_any_direction_in_km/s": 1.63, "acoustic_impedance_of_a_polycrystal_in_MRayl": 28.1, "Debye_temperature_from_the_elastic_constants_in_K": 220, "least_lattice_thermal_conductivity_at_300_K_by_Cahill's_model_in_W/(m_K)": 0.55, "lattice_thermal_conductivity_at_300_K_by_Slack's_formula_in_W/(m_K)": 2.2}, "structure": {"cell": {"a": 5.956}, "sites": [["Pb", "4a", 0, 0, 0], ["F", "8c", 0.25, 0.25, 0.25]], "relaxed_in": "optB88-vdW", "starting_structure": "a measured one from the Crystallography Open Database"}, "notes_on_the_results": {"notes": ["Sound, from the elastic constants by VASP's optB88-vdW: in a polycrystal 3.65 km/s lengthwise and 1.71 in shear, from a bulk modulus of 72.8 GPa, a shear modulus of 22.5 GPa and a density of 7.71 g/cm³. Its acoustic impedance is 28.1 MRayl.", "The three waves' speeds in km/s are 3.72, 1.63 and 1.63 along a. Over all directions they range from 1.63 to 3.72.", "Debye temperature: 220 K, from a mean speed of 1.92 km/s, which is over the single crystal's directions and weights the slowest waves most.", "Cahill's model gives 0.55 W/(m K) at 300 K for the conductivity that its lattice would have as a glass, which is roughly the least that it could have.", "Slack's formula gives 2.2 W/(m K) at 300 K, for 3 atoms in the primitive cell and a Grüneisen parameter of 2.22, which is only guessed from Poisson's ratio, 0.36. No scattering of phonons was calculated."]}, "run_times": {"this_calculation": ["The learned potential PET-OMat, finite-difference Hessian to precondition DFT's relaxation, 2 runs (3 atoms): 9 s each on 4 vCPUs (AMD EPYC).", "VASP, optB88-vdW relaxation in a fixed cell for the elastic constants, 2 runs (3 atoms, 7×7×7 k-mesh, 2 steps): 39 to 41 s each on 16 vCPUs (AMD EPYC).", "Together these used 23 vCPU-minutes."]}}